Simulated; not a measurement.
{"formula": "YCu2As2O4Te2", "space_group": "C2/m", "property": "orbital make-up of the electronic states", "method": {"name": "r²SCAN, with Löwdin's projections of the states", "program": "our DFT code", "known_error": "In our tests on 61 crystals, our DFT code and VASP agreed within 0.05 eV on a centre and 1 point on a share nine times in ten, but another choice of orbitals often changes a share by 10 to 60% of itself, and typically moves a centre by 0.1 eV, or by 0.3 for an early metal's d and 0.7 for a metal's p."}, "notes": ["Our DFT code projects the states on free atoms' orbitals, made orthogonal by Löwdin's method, and our own script averages over energy, so counts and shares are approximate.", "A shell's centre is the mean energy of the middle 80% of its filled states, over all its element's atoms, and its marks are the means around their 10% and 90% points. Its count includes its share of the bonds, so a formally empty shell has one too.", "What a shell has below the lowest energy that is counted, as in the 2s bands of N, O and F, is left out, so its count can be short.", "Energies are from the Fermi level, and states are counted down to −12 eV, or −17 for As 4s and Te 5s. A shell may have gaps between its marks, so its centre is a mean and needn't be a level. Weight in a distant band can pull a mark far out, and the centre too.", "Densities of states are of both spins, and are converged to about 5%, except beside narrow peaks and in dips. Those at the Fermi level are averaged over about 0.1 eV, so beside a steep edge they take in its tail.", "The rest of the states lies in shells that aren't named, such as most elements' outer s, or in no orbital, as between the atoms. Most metals' empty p shells aren't projected on, so their neighbours' counts and shares take in part of that weight.", "The d shell of Y is wide enough to take in part of the neighbours' states, so its weight in the filled states and at the Fermi level can be too high.", "These states are calculated without spin–orbit coupling, which would split Te 5p."], "structure": {"cell": {"a": 5.669, "b": 5.607, "c": 12.537, "beta": 98.4}, "sites": [["Y", "2a", 0, 0, 0], ["Cu", "4h", 0, 0.2696, 0.5], ["As", "4i", 0.4767, 0, 0.1834], ["O", "8j", 0.172, 0.2746, 0.8949], ["Te", "4i", 0.1917, 0, 0.3664]], "relaxed_in": "r²SCAN", "starting_structure": "a calculated one from the Alexandria database"}, "values": {"filled_shells": {"Y 4d": {"electrons_per_atom": 1.1, "centre_eV": -5.07, "lower_mark_eV": -7.6, "upper_mark_eV": -3.0}, "Cu 3d": {"electrons_per_atom": 9.8, "centre_eV": -2.76, "lower_mark_eV": -3.9, "upper_mark_eV": -1.4}, "As 4s": {"electrons_per_atom": 1.4, "centre_eV": -8.78, "lower_mark_eV": -11.2, "upper_mark_eV": -2.5}, "As 4p": {"electrons_per_atom": 1.9, "centre_eV": -5.11, "lower_mark_eV": -6.9, "upper_mark_eV": -1.8}, "O 2p": {"electrons_per_atom": 4.9, "centre_eV": -4.47, "lower_mark_eV": -7.4, "upper_mark_eV": -2.7}, "Te 5s": {"electrons_per_atom": 1.8, "centre_eV": -11.56, "lower_mark_eV": -12.4, "upper_mark_eV": -6.8}, "Te 5p": {"electrons_per_atom": 4.5, "centre_eV": -3.05, "lower_mark_eV": -5.6, "upper_mark_eV": -0.7}}, "states_at_the_fermi_level_per_eV_per_atom": 0.18, "mean_states_per_eV_per_atom_in_ranges_from_the_fermi_level": {"−1.5 to 0 eV": 0.37, "−0.3 to 0 eV": 0.18, "0 to 0.3 eV": 0.17, "0 to 1.5 eV": 0.12}, "shares_at_the_fermi_level_percent": {"Te 5p": 60, "Cu 3d": 25, "As 4p": 6, "O 2p": 3, "Te 5s": 1, "As 4s": 1, "the rest": 3}, "states_at_the_fermi_level_per_eV_per_atom_of_its_element": {"Y 4d": 0.007, "Cu 3d": 0.25, "As 4s": 0.011, "As 4p": 0.064, "O 2p": 0.017, "Te 5s": 0.012, "Te 5p": 0.61}}, "ground_state": {"method": "r²SCAN", "program": "our DFT code", "energy_above_hull_meV_per_atom": 85, "magnetic_order": "none"}, "notes_on_the_results": {"notes": ["Within 1.5 eV of the Fermi level the density of states, per eV and atom and averaged over about 0.1 eV, is highest (0.61) at −1.00 eV. It stays above half of that from −1.53 to −0.63 eV, which reaches beyond those 1.5 eV. Unaveraged, it is under 0.002, as in a gap or a very light band, from about +0.64 to +0.99 eV.", "The remaining notes are on the crystal's structure and ground state.", "The ground state's Fermi level lies about 0.6 eV below a gap of about 0.3 eV, with 1 hole between them for every 11 atoms."]}, "run_times": {"this_property": ["Our DFT code, r²SCAN single point with density of states (11 atoms, 243 k-points, 1,734-point k-mesh for the density of states): 41 s on 16 vCPUs (AMD EPYC)."]}}